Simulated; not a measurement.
{"formula": "AgMg2InTe4", "space_group": "I-42m", "property": "point defect", "of": {"defect": "Sn on In's site"}, "method": {"name": "HSE06 supercell at one k-point, with the atoms held where r²SCAN+rVV10 left them after a search in PBEsol, and corrected for its size", "program": "VASP 6.6.1, with our DFT code for the band gap and the permittivities, and pydefect 0.10.1 for the correction", "known_error": "Twenty donors' levels were 0.13 eV from measured ones on average, but the eight deeper than 0.1 eV were 0.3 off and the worst 1.2."}, "notes": ["Charges from +1 to −1 were calculated, in a supercell of 48 atoms whose images lie 12.1 Å apart. There, at one mean-value k-point, away from Γ, VASP relaxed nine defect structures with PBEsol, and then, with r²SCAN+rVV10, the best at each charge that the defect held. A relaxation stops, often at its first step in the second functional, once it is predicted to gain under 4 meV more in the first or 8 meV in the second, and that gain is counted. One that runs out of steps may have up to 50 meV left. The size correction (after Kumagai and Oba) uses a static permittivity of 8.8 to 9.1 by axis.", "Only the nearest neighbours are listed, so longer bonds may be left out.", "The remaining notes are on the crystal's structure and ground state.", "r²SCAN+rVV10 puts Cu's and Ag's filled d levels too high, so such a compound's gap is typically 0.6 to 1.1 eV too narrow, and can close.", "With spin–orbit coupling a gap in r²SCAN+rVV10 is usually too narrow, so it needn't be nearer the real one than the gap without."], "values": {"host_band_gap_eV": 2.06, "stable_charges": [1, 0, -1], "transition_levels": [{"charges": "+1/0", "above_valence_band_eV": 1.29, "below_conduction_band_eV": 0.77}, {"charges": "0/-1", "above_valence_band_eV": 1.67, "below_conduction_band_eV": 0.38}]}, "structure": {"cell": {"a": 6.484, "c": 12.718}, "sites": [["Ag", "2a", 0, 0, 0], ["Mg", "4d", 0, 0.5, 0.25], ["In", "2b", 0, 0, 0.5], ["Te", "8i", 0.2496, 0.2496, 0.1259]], "relaxed_in": "r²SCAN+rVV10", "starting_structure": "a calculated one from the Alexandria database"}, "ground_state": {"method": "r²SCAN+rVV10", "program": "our DFT code", "energy_above_hull_meV_per_atom": 9, "magnetic_order": "none"}, "notes_on_the_results": {"notes": ["VASP then ran HSE06 on three of the defect's structures and on the perfect cell, with the atoms held. Those are the states that were stable in r²SCAN or might become so, and the hybrid hasn't tested any other charge. The valence-band top is the perfect cell's highest level, moved by r²SCAN's step from its k-point to the true top, and the gap of 2.1 eV is HSE06's by our DFT code. These values leave out spin–orbit coupling, which narrows the ground state's gap by 0.22 eV.", "As the Fermi level rises through the gap, the defect's charge goes from +1 to 0, then −1. (+1/0) lies 1.29 eV above the valence-band top and 0.77 eV below the conduction-band bottom. (0/−1) lies 1.67 eV above the valence-band top and 0.38 eV below the conduction-band bottom.", "Counting from the valence-band top, the study from r²SCAN+rVV10's energies, in the same gap, has (+1/0) at 1.20 eV; (0/−1) at 1.66 eV.", "At a charge of +1, it has 4 Te at 2.79 Å, where In had 4 Te at 2.80 Å. At a charge of 0, with one unpaired electron and 88% of the atoms' spin on one Sn and four Te, it has 4 Te at 2.90 Å, where In had 4 Te at 2.80 Å. At a charge of −1, it has 4 Te at 3.05 Å, where In had 4 Te at 2.80 Å."]}, "run_times": {"this_property": ["Our DFT code, r²SCAN single point, 2 runs (8 atoms): 8 s (32 k-points) and 9 s (147 k-points) on 4 vCPUs.", "Our DFT code, r²SCAN single point with band energies, 3 runs (8 atoms): from 5 s (32 k-points, bands at 3 k-points) to 9 s (32 k-points, bands at 39 k-points) on 4 vCPUs, summing to 22 s.", "Our DFT code, HSE06 single point with band energies (8 atoms, 32 k-points, bands at 1 k-point): 38 s on 16 vCPUs (AMD EPYC).", "Our DFT code, r²SCAN DFPT Γ-point phonons, permittivity and Born charges with their ground state (8 atoms, 75 k-points, 7×7×7 k-mesh for the density and further k-points of its own for the field's response): 67 s on 16 vCPUs (AMD EPYC).", "pydefect, finite-size charge corrections, 10 runs: 2 to 3 s each on 4 vCPUs, summing to 23 s.", "Its runs, timed or not, include those on the perfect crystal, and the semilocal search for the defect's structures."]}}